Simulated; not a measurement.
{"formula": "AuAlTe2", "space_group": "Pccm", "property": "refractive index and optical absorption", "method": {"name": "r²SCAN+rVV10 by independent particles, moved to HSE06's gap, without excitons, local fields, phonons or spin–orbit coupling", "program": "dft", "known_error": "In our tests on 54 crystals with direct gaps over 1.2 eV, it missed the refractive index measured below the gap by 3% on average, while Abbe numbers were about a quarter too high, and absorption near the edge was often only half the measured."}, "notes": ["Local fields would lower the index and the absorption most for light polarised perpendicular to its layers. In our tests on four layered semiconductors, that index less the one within the layers was 0.2 to 0.6 too high, so a large birefringence may be half the real one, and a small one many times too small or of the wrong sign. If p, d or f levels of Au and Te form a band edge, spin–orbit coupling mixes them, which can brighten a weak or forbidden transition, though not one that parity forbids, and can shrink the spread between polarisations.", "The onsets share the error of HSE06's gap. In our tests on 150 semiconductors to which it gave 1 to 4 eV, HSE06 missed the measured gap by 0.3 eV on average, and was up to about 1 eV too narrow in ionic ones.", "Coordinates of k are in the reciprocal axes of the conventional cell.", "The remaining notes are on the crystal's structure and ground state.", "Without spin–orbit coupling, a narrow gap in r²SCAN+rVV10 of a compound of Sb, Te, Hg or Tl can be too wide as well as too narrow.", "With spin–orbit coupling a gap in r²SCAN+rVV10 is usually too narrow, so it needn't be nearer the real one than the gap without."], "caution": "Some of these results are doubtful; see the notes after them.", "values": {"refractive_index_at_long_wavelengths": 2.8, "electronic_permittivity": 7.86, "refractive_index_at_589_nm": 3.19, "refractive_index_at_589_nm_by_polarisation": {"along a": 2.9, "along b": 3.31, "along c": 3.35}, "birefringence_at_long_wavelengths": 0.31, "birefringence_at_589_nm": 0.452, "abbe_number": null, "onset_of_direct_absorption_at_1_per_μm_eV": 2.05, "onset_above_band_gap_eV": 0.54, "onset_of_direct_absorption_at_10_per_μm_eV": 3.1, "direct_absorption_at_589_nm_per_μm": 1.6, "efficiency_of_an_ideal_solar_cell_0.5_μm_thick_by_direct_absorption_percent": 14.4}, "structure": {"cell": {"a": 5.292, "b": 7.152, "c": 6.552}, "sites": [["Au", "2a", 0, 0, 0], ["Al", "2g", 0, 0.5, 0.25], ["Te", "4q", 0.2814, 0.2955, 0]], "relaxed_in": "r²SCAN+rVV10", "starting_structure": "a calculated one from the Alexandria database"}, "ground_state": {"method": "r²SCAN+rVV10", "program": "dft", "energy_above_hull_meV_per_atom": 32, "magnetic_order": "none"}, "notes_on_the_results": {"notes": ["Every transition is moved up by 0.38 eV, which makes the least direct gap 1.99 eV, as in HSE06. The band gap in HSE06 is 1.52 eV, and without phonons nothing is absorbed between the two.", "The transition across r²SCAN+rVV10's least direct gap, at a point near k = (0, 0.08, 0), is weak: its Kane energy 2|p|²/m is 0.72 eV, as a mean over polarisations (0.00 along a, 0.00 along b and 2.2 along c). The first transition at that point whose mean Kane energy is 1 eV or more lies 0.88 eV higher.", "Some polarisation reaches 1 per μm at 2.01 eV, and at 2.67 eV all of them do, a spread of 0.66 eV. By axis, it is first reached at 2.67 eV along a, 2.59 eV along b and 2.01 eV along c.", "Up to 9 eV, the mean ε₂, smoothed, has peaks of 13 at 4.1 eV and 12 at 5.3 eV.", "Light of 589 nm lies above the direct gap, so the index there is the real part of a complex one, which we haven't tested and which can change fast with the wavelength. The mean index rises by 0.2718 from 656 to 486 nm, for an Abbe number of 8.1, which doesn't count, since the crystal absorbs at or near those wavelengths.", "Sunlight (AM1.5G) offers 28.4 mA/cm² above the band gap of 1.52 eV, of which a film 500 nm thick on a mirror, with no reflection at its front, absorbs 13.1 by direct transitions. With only the radiative loss of a perfect absorber with that gap, a film's efficiency would be 14.4%. With so indirect a gap a real film also absorbs with a phonon's help, as silicon does, and could be far more efficient.", "Spin–orbit coupling, which is left out, narrows the least direct gap by 0.19 eV, and may move the onsets by as much. The absorption at 589 nm could then be much stronger.", "The remaining notes are on the crystal's structure and ground state.", "Another structure of this formula, one from OQMD in space group Ibam, lies 24 meV per atom below the crystal."]}, "run_times": {"this_property": ["HSE06 single point with band energies (8 atoms, 64 k-points, bands at 1 k-point): 21 s on 16 vCPUs (AMD EPYC).", "r²SCAN+rVV10 single point with independent-particle optics, 2 runs (8 atoms, 72 k-points): 17 s (1 k-point for the optics, 16 empty bands) and 2.4 min (44 empty bands) on 4 vCPUs (AMD EPYC).", "Together these used 16 vCPU-minutes."]}}